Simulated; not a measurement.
{"formula": "K2LiTe2", "space_group": "C2/m", "property": "spin–orbit splittings at the band edges", "method": {"name": "r²SCAN with spin–orbit coupling", "program": "dft", "known_error": "In our tests on 11 semiconductors with no atom heavier than tellurium, r²SCAN's split-off energies were typically 5% under the measured ones (in Carrier and Wei, arXiv:cond-mat/0403409), while its gaps are usually too narrow, and its spin splittings have had only one test against measurement (Sakano et al., arXiv:1205.3005)."}, "notes": ["The bands, and so the gap, were made self-consistent with spin–orbit coupling, with no atom moved.", "The crystal has an inversion, which with time reversal keeps every level twofold, so no band's spins are split.", "Coordinates of k are in the reciprocal axes of the conventional cell.", "The remaining notes are on the crystal's structure and ground state.", "The gap in r²SCAN+rVV10 is typically 20 to 30% too narrow, by our tests."], "values": {"r²SCAN_gap_without_the_coupling_eV": 1.53, "r²SCAN_gap_with_the_coupling_eV": 1.43, "valence_top_at": "zone-boundary point k = (1, 0, 0)", "conduction_bottom_at": "zone-boundary point k = (0, 0, 0.5)", "valence_spin_splitting_meV": 0, "valence_spin_splitting_coefficient_α_eV_Å": 0, "conduction_spin_splitting_meV": 0, "conduction_spin_splitting_coefficient_α_eV_Å": 0}, "structure": {"cell": {"a": 12.721, "b": 4.872, "c": 11.663, "beta": 108.37}, "sites": [["K", "4i", 0.0135, 0, 0.3441], ["K", "4i", 0.1738, 0, 0.0958], ["Li", "4i", 0.2602, 0, 0.5906], ["Te", "4i", 0.3267, 0, 0.3892], ["Te", "4i", 0.4668, 0, 0.106]], "relaxed_in": "r²SCAN+rVV10", "starting_structure": "a calculated one from the Alexandria database"}, "ground_state": {"method": "r²SCAN+rVV10", "program": "dft", "energy_above_hull_meV_per_atom": 63, "magnetic_order": "none"}, "notes_on_the_results": {"notes": ["Without the coupling, the valence edge at the zone-boundary point k = (1, 0, 0) has three levels within 249 meV. With it, the second pair of levels there lies 199 meV lower than the first, and the third 315 meV lower. The closest fit to one threefold level has a split-off energy of 144 meV. That doesn't count as a value, since without the coupling another level lies only 237 meV beyond them, and may be among those pairs.", "Without the coupling, the conduction edge isn't a threefold level that lies clear of the other bands, so it gets no split-off energy."]}, "run_times": {"this_property": ["r²SCAN single point, 2 runs (10 atoms): 18 s (30 k-points) and 27 s (120 k-points) on 4 vCPUs (Intel Xeon).", "r²SCAN single point with band energies (10 atoms, 30 k-points, bands at 73 k-points): 10 s on 16 vCPUs (Intel Xeon).", "r²SCAN single point with band energies, 2 runs (10 atoms, 30 k-points, bands at 22 k-points): 18 to 23 s each on 4 vCPUs (Intel Xeon).", "r²SCAN+SOC single point with band energies (10 atoms, 30 k-points, with a search for the band edges over many further k-points): 21 s on 16 vCPUs (Intel Xeon).", "Together these used 14 vCPU-minutes."]}}